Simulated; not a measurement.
{"material": "amorphous Ga₂₉Ge₂₉In₂₉Zn₁₃ oxide", "nominal_atomic_percent": {"Ga": 11.24, "Ge": 11.24, "In": 11.24, "O": 61.24, "Zn": 5.04}, "how_its_cells_were_made": "The learned potential PET-MAD-S 1.6 cooled 6 melts of about 98 atoms (starting temperature 3300 to 3700 K) at 73 to 81 K/ps, with its pressure corrected to DFT's, to 45% of their starting temperature, and then to 300 K in a few ps. VASP, in r²SCAN+rVV10 without spin, then relaxed each glass's atoms and volume at 0 K. Springs kept the hot anions from pairing. So fast a quench leaves more disorder than a real glass has, and the composition may really crystallise or unmix.", "cell": "Number 3 of 6. One cell's values scatter about the glass's.", "atoms_in_the_cell": {"Ga": 11, "Ge": 11, "In": 11, "O": 60, "Zn": 5}, "structure": {"method": "A learned potential's quench, last relaxed in r²SCAN+rVV10 by our DFT code.", "cubic_cell_side_angstrom": 10.739, "positions_angstrom": {"Ga": [[8.24, 8.71, 9.64], [0.94, 0.23, 10.17], [6.35, 2.55, 0.43], [6.02, 8.13, 4.07], [2.93, 1.95, 1.54], [8.8, 8.04, 2.22], [4.8, 3.94, 3.59], [2.73, 8.98, 1.81], [8.74, 0.13, 1.23], [9.79, 6.37, 8.33], [3.41, 1.25, 9.18]], "Ge": [[6.82, 2.22, 5.64], [5.69, 6.73, 9.02], [2.03, 6.95, 7.24], [10.57, 2.66, 8.89], [9.49, 5.08, 0.12], [2.66, 8.63, 4.88], [2.96, 5.54, 1.71], [7.54, 10.53, 4.0], [7.86, 3.51, 2.83], [10.43, 2.56, 1.41], [0.65, 4.07, 6.72]], "In": [[4.18, 0.4, 4.16], [1.75, 3.4, 4.08], [0.64, 7.63, 10.66], [5.27, 10.62, 1.09], [8.04, 5.88, 5.27], [10.64, 5.93, 3.25], [3.53, 9.0, 9.45], [7.51, 3.83, 8.07], [4.78, 5.9, 6.3], [3.16, 4.43, 9.43], [6.34, 6.23, 1.12]], "O": [[3.14, 5.51, 7.67], [3.96, 2.78, 8.39], [1.62, 9.45, 0.25], [10.52, 0.93, 8.8], [1.98, 7.72, 8.82], [4.79, 0.07, 9.54], [8.64, 4.8, 3.62], [7.14, 0.82, 0.61], [7.44, 1.66, 7.25], [1.87, 8.42, 3.34], [1.3, 3.53, 8.52], [1.8, 2.8, 6.08], [1.17, 2.32, 2.35], [6.21, 5.59, 7.79], [8.03, 1.29, 4.75], [4.94, 5.7, 10.26], [2.75, 4.13, 0.68], [10.4, 0.84, 0.77], [6.87, 7.8, 2.44], [4.36, 8.9, 4.09], [8.92, 2.19, 2.32], [2.68, 10.34, 5.47], [8.57, 5.18, 9.24], [6.41, 3.03, 3.73], [6.56, 2.69, 9.43], [4.32, 8.84, 0.72], [6.11, 6.47, 4.84], [10.33, 4.38, 1.62], [7.74, 10.09, 8.63], [7.15, 9.23, 5.07], [3.56, 2.55, 3.3], [4.64, 5.37, 2.38], [3.24, 7.2, 5.84], [6.84, 7.54, 10.04], [5.13, 1.6, 5.68], [10.54, 7.45, 1.82], [9.78, 3.14, 10.41], [2.18, 1.59, 10.56], [4.69, 1.97, 0.87], [8.87, 6.9, 6.82], [8.8, 10.02, 2.91], [7.17, 3.93, 6.02], [2.23, 10.62, 8.55], [4.74, 7.88, 8.16], [0.15, 5.71, 9.99], [0.2, 4.51, 5.01], [8.74, 9.15, 0.6], [2.52, 7.03, 0.97], [1.17, 8.24, 6.17], [0.59, 5.81, 7.26], [9.88, 8.04, 9.13], [9.28, 7.33, 4.12], [7.04, 4.0, 1.32], [3.27, 0.11, 2.21], [8.44, 6.19, 1.02], [6.04, 0.13, 3.11], [9.81, 3.36, 7.42], [10.13, 10.2, 6.24], [4.09, 4.28, 5.23], [1.95, 5.28, 3.14]], "Zn": [[8.83, 0.2, 7.3], [3.75, 2.82, 6.5], [1.19, 10.28, 6.86], [6.49, 0.78, 8.82], [9.83, 8.37, 5.74]]}}, "density": {"method": "The volume that VASP's r²SCAN+rVV10 gave after the learned potential's quench.", "known_error": "It was 4% from the measured density (root mean square) in 45 oxide glasses and dense films.", "g_per_cm3": 5.52}, "thermal_conductivity": {"method": "Calculated by the harmonic theory of Allen and Feldman, in r²SCAN+rVV10 without spin, by our plane-wave PAW DFT code. That relaxed the cell's atoms again at its volume, to 0.003 eV/Å, and found its force constants by perturbation theory, at 500 eV and Γ. They were interpolated to 4×4×4 wavevectors, with the long-ranged forces of the Born charges. A mode's diffusivity sums its couplings to the others by the heat flux, and we gave that sum's delta function a Gaussian's standard deviation of 1.1 meV, which is four spacings of the lower half of the modes. The modes have Bose–Einstein statistics, and the structure is frozen at every temperature. Anharmonicity, the long free paths of sound waves, any electrons' heat and a film's interfaces are left out.", "known_error": "It usually reads low, and it failed its check on films. For about 55 bulk oxide glasses at room temperature, it gave a median 0.8 of the measured value, and 0.65 to 1.1 for eight in ten. About a quarter of those were measured as diffusivities, which we multiplied by our own heat capacities. For 19 oxide and nitride films the median was 0.8 too, but that range was 0.5 to 1.6, and it predicted the changes between one laboratory's films no better than assuming none. In–Zn and In–Ga–Zn oxides read 0.45 to 0.75, and no oxide of Hf or Zr could be checked. Other temperatures are nearly unchecked, and the cold values can be much lower still, as Si₃N₄'s was at 100 K.", "at_300_k_w_per_m_k": 0.726, "along_x_y_and_z_at_300_k_w_per_m_k": [0.689, 0.703, 0.787], "by_temperature_w_per_m_k": {"100 K": 0.414, "150 K": 0.541, "200 K": 0.626, "250 K": 0.685, "300 K": 0.726, "400 K": 0.778, "500 K": 0.806, "600 K": 0.823}}, "dielectric_response": {"method": "Perturbation theory in r²SCAN+rVV10 by our DFT code, on a shifted 2×2×2 mesh, with the ions' part from the harmonic modes at Γ. One soft mode can dominate that part in a cell.", "known_error": "These weren't themselves checked against measurements. In 356 oxide cells both constants were a median 2% above those of a method in VASP, whose static constant erred by about 25% against measured oxides. That one was 1.6 to 1.8 times too high for five of nine films with much La or Zr, and only 0.4 to 0.6 of the four highest measured constants, those of Nb₂O₅, SrTa₂O₆, LaLuO₃ and a bismuth borate.", "electronic_dielectric_constant": 3.7, "static_dielectric_constant": 11.0, "mean_born_charges_e": {"Ga": 2.97, "Ge": 3.43, "In": 3.26, "O": -1.95, "Zn": 2.16}}, "run_times": ["r²SCAN+rVV10 relaxation, perturbation theory with a field and Allen–Feldman sums in our DFT code (98 atoms): 733 s on 16 vCPUs (AMD EPYC)."]}